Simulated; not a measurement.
{"fragment": "AlHF", "formula": "AlHF", "face": "NiAl(110)", "about": "Part of a network of reactions for the thermal atomic layer deposition of NiAl on itself. The slab was cut from the crystal at rev-vdW-DF2's lattice (a = 2.881 Å), and is 6.2 Å thick, with its lowest 50% of atoms held and Al and Ni outermost. In rev-vdW-DF2 it had the lowest surface energy of 8 endings of 5 low-index faces that aren't polar, each in its smallest cell, at chemical potentials midway between those of the film's equilibria with its two neighbouring solids. In rev-vdW-DF2's tests of this slab with Cl, CO and an adatom, a finer k-mesh than the energies' moved an energy of adsorption by up to 0.02 eV (1.2%), a wider cell (where the site was the same) by 0.01 eV (1.1%), and more held layers by 0.04 eV (2.9%), where the percentages are of those energies' mean size.", "method": "Plane-wave PAW DFT. rev-vdW-DF2 made the structures and vibrations, from starts that learned potentials proposed, and r²SCAN+rVV10, optB88-vdW and RPBE are single points on those structures. optB88-vdW is close kin to rev-vdW-DF2, so their agreement shows little, and RPBE has no dispersion, so it binds large fragments too weakly. A star marks what is adsorbed. Each fragment is alone in its cell on a clean face, where a film that grows is crowded and rough. Energies are electronic, with no zero-point energy unless they say so. The slab is Al32Ni32, with its lowest 32 atoms held, in a cell of 0.94 nm² by 22.5 Å, with a dipole correction. Its k-mesh is 2×2 shifted for structures and 3×3 for energies, which are extrapolated from a Gaussian smearing of 0.2 eV. Each energy had a search for lower electronic states. rev-vdW-DF2's also tested for a magnet, and the other methods have spin only where it found one. Free molecules and solids were relaxed in rev-vdW-DF2 too, in cells and meshes of their own, and each method has one cutoff for them and the slab. Atoms count as bonded within 1.22 times the sum of their covalent radii plus 0.1 Å, and hollows of different stacking aren't told apart. Wavenumbers are with the slab held still, so by the reduced mass the stretch of a bond to one of its atoms is too low, by up to about half where that atom is much the lighter.", "search": "The learned potential PET-MAD relaxed 40 starts, which were made by docking it at random sites. It then tried 16 changes to the lowest. Another learned potential relaxed 96 more starts. DFT relaxed 2 of the proposed structures.", "known_errors": ["Against 9 binding energies of H, O and small molecules on Ru, Rh and Ir, derived from measurements, the mean absolute error was 0.33 eV (29% of the mean size) in rev-vdW-DF2, 0.49 (43%) in r²SCAN+rVV10, 0.33 (29%) in optB88-vdW and 0.29 (25%) in RPBE. In rev-vdW-DF2, all of them were too strong. RPBE's error is mostly that of NH₃ and two alkanes, which it binds too weakly or not at all. In rev-vdW-DF2, 7 differences between them of over 0.2 eV (0.61 on average) were 25% off, and 100% had the right sign. So rev-vdW-DF2 missed our pass mark (0.2 eV and 25%, with differences under 50% off and 85% right in sign). Trends between faces are barely tested. No measured case had a halogen, a precursor or a large ligand, or was on Mo or a compound.", "In all 26 whole reactions that were checked against tabulated enthalpies (of metal halides, carbonyls and RuO₄), all four methods put the way from the gaseous precursor to the film too far uphill, by a mean 1.6 to 1.9 eV a molecule (47% to 57% of the mean size). Their spread doesn't show this error, and how it's shared among the steps is unknown.", "A random 75 early fragments were searched again, about three times as hard and from another seed. In rev-vdW-DF2 that found a state over 0.1 eV lower (3% of a mean formation energy) in 6 of them, by at most 0.8 eV. The larger ones among them had had about 50 to 65 starts on PET-MAD, where later ones have 112."], "first_starts_that_became_something_else_on_PET-MAD": {"AlF* + H*": 8}, "formation_energy_eV": {"reaction": "Al(solid) + HF(g) → AlHF*", "rev-vdW-DF2": -2.24, "r²SCAN+rVV10": -2.5, "optB88-vdW": -2.35, "RPBE": -1.88, "range": "0.62 eV, 28% of their mean size (0.26 eV without RPBE)", "signs": "agree"}, "in_rev-vdW-DF2": {"bonded": "Al to 2 Al and 2 Ni; H to 1 Ni", "bonds_to_the_slab_Å": {"Al1–Ni(s)": [2.32, 2.37], "Al1–Al(s)": [2.81, 2.81], "H3–Ni(s)": [1.55]}, "own_bonds_Å": {"Al1–F2": 1.66, "Al1–H3": 1.88}, "bader_charge_e": 0.49, "bader_charges_e": {"Al1": 1.8, "F2": -0.87, "H3": -0.43}, "work_function_eV": {"clean": 4.89, "with_it": 5.31}, "d_band_centre_of_the_bonded_atoms_when_clean_eV": -1.53, "largest_move_of_a_slab_atom_Å": 0.23, "wavenumbers_cm-1": "65 91 157 203 236 270 806 827 1638", "poses_and_their_eV_above_it_on_the_structures_mesh": [["Al to 2 Al and 2 Ni; H to 1 Ni", 0.0], ["Al to 2 Al and 2 Ni; F to 1 Al", 0.04]], "structure_Å": "Al1 0.00 0.00 1.79; F2 0.10 0.14 3.44; H3 -1.08 -1.53 1.58; Al(s) -1.80 1.14 -0.05; Al(s) 1.67 -1.31 -0.05; Ni(s) 0.76 1.08 -0.12; Ni(s) -0.93 -1.32 0.05"}, "run_times": ["a search for a fragment's poses with the learned potential PET-MAD (67 atoms): 125 s on 16 vCPUs (AMD EPYC).", "relaxations with a learned potential, and not DFT (67 atoms): 6 s on one shared H100.", "rev-vdW-DF2 relaxation of a slab, 3 runs (64 to 67 atoms): 23 to 41 s each on 16 vCPUs (AMD EPYC).", "rev-vdW-DF2 single point on a slab, with a search for lower electronic states, 4 runs (64 to 67 atoms): 11 to 177 s each on 16 vCPUs (AMD EPYC).", "r²SCAN+rVV10 single point on a slab, with a search for lower electronic states, 2 runs (64 to 67 atoms): 71 to 73 s each on 16 vCPUs (AMD EPYC).", "optB88-vdW single point on a slab, with a search for lower electronic states, 2 runs (64 to 67 atoms): 18 to 26 s each on 16 vCPUs (AMD EPYC).", "RPBE single point on a slab, with a search for lower electronic states, 2 runs (64 to 67 atoms): 17 to 20 s each on 16 vCPUs (AMD EPYC).", "rev-vdW-DF2 force constants of an adsorbate by finite differences in the DFT code (67 atoms): 174 s on 16 vCPUs (AMD EPYC)."]}